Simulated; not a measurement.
{"title": "On fluorinated rutile SnO₂(110), with 9.3 F per nm², one Sn atom takes 2 Me₂amd in exchange for the surface's halide", "sort": "ligand exchange", "process": "A model of a step in thermal atomic layer etching. Materials and reagents are varied systematically, so this pair needn't be a known or workable etch.", "surface": "fluorinated rutile SnO₂(110), with 9.3 F per nm². The reacting atom is one of the top Sn atoms, chosen for its bonds to F. It starts with 5 O and 1 F as neighbours, of which 1 F is terminal.", "notation": "Each energy is that of its equation's right side less the left, so it's negative where energy is released. What isn't in square brackets is a gas. Me₂amd is N,N'-dimethylacetamidinate.", "series": [{"series": "On fluorides and fluorinated surfaces, a metal atom takes 2 Me₂amd in exchange for the surface's halide", "what_changes": "the surface", "here": "fluorinated rutile SnO₂(110), with 9.3 F per nm²"}, {"series": "On fluorinated rutile SnO₂(110), with 9.3 F per nm², one Sn atom takes 2 of an anionic ligand in exchange for the surface's halide", "what_changes": "the ligand", "here": "Me₂amd"}, {"series": "On fluorinated rutile SnO₂(110), with 9.3 F per nm², one Sn atom takes one Me₂amd after another", "what_changes": "their number", "here": 2}], "method": {"slab": "The slab was cut from the bulk crystal, with 4 trilayers, of which the lowest 2 are held. Some of the top layer's O were each exchanged for two F, at places that were sought with the learned potential PET-MAD and ranked in r²SCAN+rVV10. Its back has the same ending, which is held too. For this record DFT relaxed all but the 78 held atoms of the slab's 156 (Sn₄₈O₈₄F₂₄), in a periodic cell of 11.71 by 11.71 Å at 70° (1.29 nm²) that is 35 Å high.", "dft": "Plane-wave PAW DFT in our DFT code, with a cutoff of 570 eV (around which the plane waves fade out), the Γ point alone, Gaussian smearing of 0.02 eV and a dipole correction. Each gas is one molecule in a box, at the same cutoff. Structures were converged on r²SCAN+rVV10's own forces, to 0.03 eV/Å unless a doubt says otherwise, by our optimiser, in which a learned potential only chooses the next point. Each energy is then a single point with a search for lower electronic states, magnetic ones included. The values in HSE06-D3(BJ), rev-vdW-DF2, RPBE and ωB97M-V are such single points on r²SCAN+rVV10's structures, and not those methods' own minima or saddles. RPBE has no dispersion term, so can put a state that dispersion binds, as it does a large adsorbed molecule, far too high.", "search": "Each changed surface was searched with the potential PET-MAD-S 1.6, learned from r²SCAN without spin, with D3(BJ) added, in 144 to 768 relaxations from random starts, short hot dynamics, ligands placed anew and hops of anions. Only forms in which every ligand is whole and bonded to the reacting atom, and no other metal atom has moved by over 1.6 Å, were counted. Those counts include a deeper search, from new starts and with more moves of anions, for the surface with 2 Me₂amd on its Sn atom and 2 F fewer and the surface without its Sn atom and 4 F. The vacancy was also searched without the limit on moves, which gained 0.1 eV at most. More starts were then made from these states' forms and their relatives' (with other ligands, or more or fewer, on this slab or a like one), and most were first relaxed and ranked with a second learned potential. Such a start led DFT to the given form of [the surface with 2 Me₂amd on its Sn atom and 2 F fewer]. This record's counts and times leave out that ranking, and the starts that weren't kept. Molecules' shapes and spins were searched with the learned potential OrbMol-v2. DFT relaxed the lowest one or few of each, and its own lowest is given. A lower form may exist."}, "known_errors": ["This sort missed our check against the temperatures at which chlorosilanes and TiCl₄ begin to etch fluoride powders, which tests only an order. Over 17 cases, the energy of an atom's whole removal from one flat face in r²SCAN+rVV10 put 28 of 38 like pairs (74%) in the measured order, where the mark was 75% and chance gives 50%. Those cases rest on seven slabs, and no other ligand or sort of surface was tested.", "A search with twice the effort and another seed led DFT to a form of one of the changed surfaces over 0.1 eV lower in 11 of 46 repeated cases (by up to 1.33 eV). Those repeats were made without any deeper search. On halides, slabs with 1.5 to 2.1 times the atoms changed 12 cases' energies by 0.076 eV on average (2.1% of their mean size), and by at most 0.22. VASP, on the same structures and where it found the same total moments, changed 26 cases' energies by 0.035 eV on average (1.3% of their mean size), and by at most 0.18. A finer k-mesh changed 24 cases' energies by 0.007 eV on average (0.2% of their mean size), and by at most 0.08.", "With two or more ligands on the atom, one search alone can miss a far lower form. ", "Molecules and crystals passed our check of the changes between like cases, against measured or tabulated enthalpies, which include the vibrations that these energies lack. r²SCAN+rVV10's mean errors, with their shares of the enthalpies' mean size, were 0.17 eV (5%) for 19 sublimations of halides, 0.10 eV (9%) for 13 gaseous dimers and adducts, 0.31 eV (33%) for 9 gas reactions that each exchange two to four F for Cl (half of it from InF₃ alone) and 0.33 eV (35%) for 4 reactions that form gaseous acetylacetonates. In the first two groups its values mostly lie above the enthalpies. On r²SCAN+rVV10's structures the four shares were 4, 8, 50 and 52% in HSE06-D3(BJ); 11, 10, 39 and 46% in rev-vdW-DF2; 43, 42, 41 and 53% in RPBE; 4, 5, 35 and 24% in ωB97M-V.", "Energies are electronic ones, extrapolated to no smearing, with no zero-point, thermal or entropy terms and no spin–orbit coupling. They hold for this slab and coverage, and the slab's size wasn't varied for this case.", "These are differences between minima. No barrier was calculated, nor any decomposition of the ligands, and each gas is the one written molecule, though some would condense or form larger ones."], "doubts": ["Binding on this face changes with the number of layers. On the bare slab, split water is bound about 0.1 eV (6%) more weakly than with five or six."], "values": [{"quantity": "energy to take up the last ligand from its acid", "definition": "[the surface with 1 Me₂amd on its Sn atom and 1 F fewer] + H(Me₂amd) → [the surface with 2 Me₂amd on its Sn atom and 2 F fewer] + HF", "eV": {"r²SCAN+rVV10": 0.46, "HSE06-D3(BJ)": 0.26, "rev-vdW-DF2": 0.15, "RPBE": 0.45}, "agreement": "The 3 methods with dispersion agree on the sign, and span 0.31 eV, or 67% of r²SCAN+rVV10's value. RPBE, without dispersion, has the same sign as r²SCAN+rVV10."}, {"quantity": "energy for the atom to leave with its ligands", "definition": "[the surface with 2 Me₂amd on its Sn atom and 2 F fewer] → [the surface without its Sn atom and 4 F] + SnF₂(Me₂amd)₂", "eV": {"r²SCAN+rVV10": 5.0, "HSE06-D3(BJ)": 4.93, "rev-vdW-DF2": 4.05, "RPBE": 0.98}, "agreement": "The 3 methods with dispersion agree on the sign, and span 0.95 eV, or 19% of r²SCAN+rVV10's value. RPBE, without dispersion, has the same sign as r²SCAN+rVV10."}, {"quantity": "energy for the atom to leave as its plain halide", "definition": "[the starting surface] → [the surface without its Sn atom and 4 F] + SnF₄", "eV": {"r²SCAN+rVV10": 5.96, "HSE06-D3(BJ)": 5.73, "rev-vdW-DF2": 4.69, "RPBE": 2.67, "ωB97M-V": 5.98}, "agreement": "The 4 methods with dispersion agree on the sign, and span 1.29 eV, or 22% of r²SCAN+rVV10's value. RPBE, without dispersion, has the same sign as r²SCAN+rVV10."}, {"quantity": "energy of the whole removal from this site", "definition": "[the starting surface] + 2 H(Me₂amd) → [the surface without its Sn atom and 4 F] + SnF₂(Me₂amd)₂ + 2 HF", "eV": {"r²SCAN+rVV10": 5.2, "HSE06-D3(BJ)": 4.91, "rev-vdW-DF2": 3.99, "RPBE": 2.48, "ωB97M-V": 5.25}, "agreement": "The 4 methods with dispersion agree on the sign, and span 1.26 eV, or 24% of r²SCAN+rVV10's value. RPBE, without dispersion, has the same sign as r²SCAN+rVV10."}], "notes": ["In the search for the surface with 2 Me₂amd on its Sn atom and 2 F fewer, the learned potential met a form 1.11 eV below the given one, in which a ligand broke up or bonded to another atom than a metal's, and which DFT didn't calculate. That form was passed over, so the state may be metastable.", "With 2 Me₂amd, 2 of the surface's own O have changed site. That state's energy includes this, on which the methods can differ much.", "With 2 Me₂amd, the Sn atom has moved 2.2 Å from its site, and is already partly removed."], "states": {"about": "All of these are r²SCAN+rVV10's, unless a key names another method. An atom's number is its place in the cell, and a bonded neighbour is any atom within about 1.3 times the sum of the covalent radii. A slab's gap and edges are those of the whole thin slab at its k-points, surface states and underside included, so they aren't the material's own. Where a molecule has no bound empty level, its LUMO is a state of its box. The dipole is the whole cell's, and is positive where its positive end is on top. Numbers differ from state to state. Positions are those of the reacting atom, its ligands and their bonded neighbours, or of the atoms around a vacancy, with the vacuum along +z.", "each": [{"state": "the starting surface", "formula": "Sn₄₈O₈₄F₂₄", "bonded_neighbours_Å": {"Sn139": "F151 1.90, O109 2.09, O123 2.09, O131 2.09, O127 2.09, O121 2.09"}, "bonds_that_tie_it_to_the_surface_Å": {"Sn139": [2.09, 2.09, 2.09, 2.09, 2.09]}, "bader_charges_e": {"Sn139": 2.65}, "gap_eV": {"r²SCAN+rVV10": 2.17, "HSE06-D3(BJ)": 3.29}, "band_edges_from_the_vacuum_eV": {"r²SCAN+rVV10": {"highest_filled": -9.93, "lowest_empty": -7.76}, "HSE06-D3(BJ)": {"highest_filled": -10.93, "lowest_empty": -7.64}}, "dipole_e_Å": -0.01, "positions_Å": "O109 7.16 0.92 16.07; O121 9.24 0.74 18.04; O123 6.62 -1.09 18.04; O127 5.08 1.10 18.04; O131 7.70 2.94 18.04; Sn139 7.16 0.92 18.15; F151 7.16 0.92 20.05"}, {"state": "the surface with 1 Me₂amd on its Sn atom and 1 F fewer", "formula": "Sn₄₈C₄H₉N₂O₈₄F₂₃", "other_starts_relaxed_by_dft_lie_higher_by_eV": [0.0, 0.0, 0.11], "bonded_neighbours_Å": {"Sn139": "O131 2.06, O109 2.08, O127 2.09, O123 2.09, O121 2.11, N160 2.11"}, "bonds_that_tie_it_to_the_surface_Å": {"Sn139": [2.06, 2.08, 2.09, 2.09, 2.11]}, "ligands'_bonds_to_metal_atoms_Å": ["Me₂amd: N156–Sn136 2.18, N160–Sn139 2.11"], "rise_from_its_starting_place_Å": -0.02, "bader_charges_e": {"Sn139": 2.55, "N156": -1.26, "N160": -1.29, "sum over the ligands": -0.28}, "gap_eV": {"r²SCAN+rVV10": 0.45, "HSE06-D3(BJ)": 1.18}, "dipole_e_Å": 1.22}, {"state": "the surface with 2 Me₂amd on its Sn atom and 2 F fewer", "formula": "Sn₄₈C₈H₁₈N₄O₈₄F₂₂", "other_starts_relaxed_by_dft_lie_higher_by_eV": [0.21, 0.99, 1.01, 1.09, 1.34], "bonded_neighbours_Å": {"Sn139": "O123 2.09, O131 2.13, O127 2.16, N159 2.11, N174 2.14, N170 2.19, C172 2.59"}, "bonds_that_tie_it_to_the_surface_Å": {"Sn139": [2.09, 2.13, 2.16]}, "ligands'_bonds_to_metal_atoms_Å": ["Me₂amd: N155–Sn144 2.15, N159–Sn139 2.11", "Me₂amd: N170–Sn139 2.19, N174–Sn139 2.14"], "rise_from_its_starting_place_Å": 1.71, "bader_charges_e": {"Sn139": 2.44, "N155": -1.3, "N159": -1.31, "N170": -1.34, "N174": -1.33, "sum over the ligands": -0.79}, "gap_eV": {"r²SCAN+rVV10": 0.72, "HSE06-D3(BJ)": 1.5}, "band_edges_from_the_vacuum_eV": {"r²SCAN+rVV10": {"highest_filled": -5.27, "lowest_empty": -4.55}, "HSE06-D3(BJ)": {"highest_filled": -5.86, "lowest_empty": -4.37}}, "dipole_e_Å": 2.28, "positions_Å": "O123 5.27 3.65 19.26; O127 5.08 1.12 18.47; O131 7.68 2.98 18.41; Sn139 6.45 2.04 19.86; Sn144 9.69 2.74 18.19; N155 9.69 2.17 20.26; C156 10.75 2.80 21.06; C157 9.13 1.07 20.79; C158 9.89 0.27 21.81; N159 7.91 0.65 20.48; C160 7.36 -0.50 21.20; H161 10.81 3.85 20.78; H162 10.50 2.75 22.12; H163 11.74 2.37 20.90; H164 9.46 0.40 22.81; H165 9.82 -0.78 21.56; H166 10.94 0.55 21.84; H167 7.30 -0.29 22.27; H168 6.35 -0.70 20.84; H169 7.96 -1.39 21.03; N170 6.86 3.29 21.61; C171 7.62 4.44 22.05; C172 5.79 2.83 22.23; C173 5.25 3.36 23.52; N174 5.19 1.83 21.58; C175 3.97 1.21 22.02; H176 8.53 4.50 21.45; H177 7.92 4.35 23.10; H178 7.07 5.37 21.91; H179 5.30 2.60 24.30; H180 4.20 3.62 23.39; H181 5.79 4.24 23.85; H182 4.07 0.81 23.04; H183 3.13 1.91 22.00; H184 3.74 0.37 21.36"}, {"state": "H(Me₂amd)", "formula": "C₄H₁₀N₂", "other_starts_relaxed_by_dft_lie_higher_by_eV": [0.05], "bonded_neighbours_Å": {"H1": "N2 1.00"}, "bader_charges_e": {"H1": 0.39, "N6": -1.24}}, {"state": "HF", "formula": "HF", "bonded_neighbours_Å": {"H1": "F2 0.92"}, "bader_charges_e": {"H1": 0.72, "F2": -0.72}}, {"state": "the surface without its Sn atom and 4 F", "formula": "Sn₄₇O₈₄F₂₀", "other_starts_relaxed_by_dft_lie_higher_by_eV": [0.21, 0.46], "bonded_neighbours_Å": {"O109": "Sn85 1.97, Sn90 1.98", "O121": "Sn135 1.94, Sn143 1.95", "O131": "Sn136 1.94, Sn143 1.95", "O123": "Sn139 1.95, Sn133 1.95", "O127": "Sn139 1.95, Sn134 1.95", "Sn139": "O123 1.95, O127 1.95, O110 2.01, O126 2.16, O129 2.16", "Sn143": "O131 1.95, O121 1.95, O111 2.01, O122 2.11, O132 2.11", "Sn133": "O123 1.95, O128 2.04, O117 2.05, O115 2.06, F144 2.09, F149 2.15"}, "gap_eV": {"r²SCAN+rVV10": 1.68, "HSE06-D3(BJ)": 2.74}, "dipole_e_Å": 1.01, "positions_Å": "O109 7.17 0.92 16.01; O121 9.44 0.78 18.42; O123 6.51 -1.29 18.44; O127 4.86 1.07 18.44; O131 7.81 3.11 18.42; Sn133 7.75 -2.73 18.02; Sn139 4.66 -0.83 18.03; Sn143 9.67 2.67 18.02"}, {"state": "SnF₂(Me₂amd)₂", "formula": "SnC₈H₁₈N₄F₂", "bonded_neighbours_Å": {"Sn1": "F2 1.94, F3 1.94, N19 2.14, N8 2.14, N4 2.22, N23 2.22, C6 2.62, C21 2.62"}, "bader_charges_e": {"Sn1": 2.52, "F2": -0.76, "F3": -0.76, "N4": -1.33, "N8": -1.33, "N19": -1.33, "N23": -1.33}, "homo_lumo_gap_eV": {"r²SCAN+rVV10": 4.5, "HSE06-D3(BJ)": 5.07}, "positions_Å": "Sn1 8.65 10.29 8.97; F2 8.48 11.61 7.55; F3 6.93 9.44 8.64; N4 10.07 11.55 10.10; C5 11.43 12.02 10.10; C6 9.14 11.92 10.95; C7 9.33 12.88 12.08; N8 7.97 11.35 10.69; C9 6.75 11.59 11.43; H10 11.51 13.10 9.91; H11 11.95 11.80 11.04; H12 11.98 11.51 9.30; H13 9.01 12.42 13.02; H14 10.37 13.19 12.17; H15 8.71 13.76 11.92; H16 6.45 12.65 11.39; H17 6.84 11.31 12.48; H18 5.96 11.00 10.98; N19 9.99 9.05 7.85; C20 10.58 8.96 6.54; C21 10.14 8.14 8.81; C22 10.98 6.92 8.64; N23 9.46 8.45 9.90; C24 9.40 7.64 11.09; H25 10.27 9.84 5.97; H26 11.68 8.96 6.58; H27 10.25 8.07 6.00; H28 10.58 6.31 7.83; H29 11.02 6.32 9.54; H30 12.00 7.20 8.35; H31 10.39 7.47 11.53; H32 8.80 8.17 11.83; H33 8.92 6.67 10.92"}, {"state": "SnF₄", "formula": "SnF₄", "bonded_neighbours_Å": {"Sn1": "F5 1.88, F4 1.88, F2 1.88, F3 1.88"}, "bader_charges_e": {"Sn1": 2.72, "F5": -0.68}}]}, "run_times": ["r²SCAN+rVV10 relaxation in our DFT code, with the learned potential PET-MAD choosing the steps, 16 runs (151 to 184 atoms): 72 to 1,176 s each on 16 vCPUs (AMD EPYC, AMD EPYC 9755, Intel Xeon).", "r²SCAN+rVV10 single point in our DFT code, with a search for lower electronic states, 16 runs (151 to 184 atoms): 98 to 359 s each on 16 vCPUs (AMD EPYC, AMD EPYC 9755, Intel Xeon).", "search for low forms with the learned potential PET-MAD and D3(BJ), 7 runs (151 to 184 atoms): 2,316 to 14,133 s each on 16 vCPUs (AMD EPYC, Intel Xeon).", "search for low forms with the learned potential PET-MAD and D3(BJ) (156 atoms): 2,001 s on 32 vCPUs (Intel Xeon).", "rev-vdW-DF2 single point in our DFT code, with a search for lower electronic states, 5 runs (151 to 184 atoms): 67 to 223 s each on 16 vCPUs (AMD EPYC, AMD EPYC 9755, Intel Xeon).", "RPBE single point in our DFT code, with a search for lower electronic states, 5 runs (151 to 184 atoms): 55 to 151 s each on 16 vCPUs (AMD EPYC, AMD EPYC 9755, Intel Xeon).", "HSE06-D3(BJ) single point in our DFT code, with a search for lower electronic states (156 atoms): 15 s on one H200.", "ωB97M-V single point in our DFT code, with a search for lower electronic states (156 atoms): 35 s on one H200.", "HSE06-D3(BJ) single point in our DFT code, with a search for lower electronic states, 2 runs (170 to 184 atoms): 22 to 26 s each on one H100.", "search for a molecule's low forms with the learned potential OrbMol-v2, 4 runs (2 to 33 atoms): 13 to 205 s each on 8 vCPUs (AMD EPYC).", "r²SCAN+rVV10 relaxation of a molecule in our DFT code, with the learned potential OrbMol-v2 choosing the steps, 5 runs (2 to 33 atoms): 12 to 152 s each on 16 vCPUs (AMD EPYC, Intel Xeon).", "r²SCAN+rVV10 single point of a molecule in our DFT code, with a search for lower electronic states, 4 runs (2 to 16 atoms): 32 to 47 s each on 8 vCPUs (AMD EPYC).", "rev-vdW-DF2 single point of a molecule in our DFT code, with a search for lower electronic states, 3 runs (2 to 16 atoms): 18 to 47 s each on 8 vCPUs (AMD EPYC).", "RPBE single point of a molecule in our DFT code, with a search for lower electronic states, 3 runs (2 to 16 atoms): 9 to 29 s each on 8 vCPUs (AMD EPYC).", "HSE06-D3(BJ) single point of a molecule in our DFT code, with a search for lower electronic states (16 atoms): 27 s on 16 vCPUs (AMD EPYC).", "ωB97M-V single point of a molecule in our DFT code, with a search for lower electronic states (16 atoms): 129 s on 16 vCPUs (AMD EPYC).", "HSE06-D3(BJ) single point of a molecule in our DFT code, with a search for lower electronic states (2 atoms): 19 s on 8 vCPUs (AMD EPYC).", "ωB97M-V single point of a molecule in our DFT code, with a search for lower electronic states (2 atoms): 66 s on 8 vCPUs (AMD EPYC).", "HSE06-D3(BJ) single point in our DFT code, with a search for lower electronic states, 2 runs (151 atoms): 732 to 964 s each on 16 vCPUs (AMD EPYC, Intel Xeon).", "ωB97M-V single point in our DFT code, with a search for lower electronic states, 2 runs (151 atoms): 1,204 to 1,850 s each on 16 vCPUs (AMD EPYC, Intel Xeon).", "r²SCAN+rVV10 single point of a molecule in our DFT code, with a search for lower electronic states (33 atoms): 64 s on 16 vCPUs (AMD EPYC).", "rev-vdW-DF2 single point of a molecule in our DFT code, with a search for lower electronic states (33 atoms): 47 s on 16 vCPUs (AMD EPYC).", "RPBE single point of a molecule in our DFT code, with a search for lower electronic states (33 atoms): 52 s on 16 vCPUs (Intel Xeon).", "HSE06-D3(BJ) single point of a molecule in our DFT code, with a search for lower electronic states (33 atoms): 12 s on one H100.", "ωB97M-V single point of a molecule in our DFT code, with a search for lower electronic states (33 atoms): 36 s on one H100.", "HSE06-D3(BJ) single point of a molecule in our DFT code, with a search for lower electronic states (5 atoms): 10 s on one H200.", "ωB97M-V single point of a molecule in our DFT code, with a search for lower electronic states (5 atoms): 13 s on one H200."]}